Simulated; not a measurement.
{"formula": "Mg2InPN4", "space_group": "Pmn2_1", "property": "point defect", "of": {"defect": "Sn on In's site"}, "method": {"name": "r²SCAN supercell at one k-point, searched from several starting structures in PBEsol, corrected for its size, and set against HSE06's band edges", "program": "VASP 6.6.1, with our DFT code for the band edges and the permittivity, and pydefect 0.10.1 for the correction"}, "notes": ["Charges from +1 to −1 were calculated, in a supercell of 64 atoms whose images lie 10.0 Å apart. There, at one mean-value k-point, away from Γ, VASP relaxed eleven defect structures with PBEsol, and then, with r²SCAN, the best at each charge that the defect held. A relaxation stops, often at its first step in the second functional, once it is predicted to gain under 4 meV more in the first or 8 meV in the second, and that gain is counted. One that runs out of steps may have up to 50 meV left. The size correction (after Kumagai and Oba) uses a static permittivity of 7.8 to 9.9 by axis.", "The remaining notes are on the crystal's structure and ground state.", "The gap in r²SCAN is typically 20 to 30% too narrow, by our tests."], "caution": "Some of these results are doubtful; see the notes after them.", "structure": {"cell": {"a": 6.433, "b": 5.662, "c": 5.23}, "sites": [["Mg", "4b", 0.2472, 0.169, 0], ["In", "2a", 0, 0.3522, 0.4981], ["P", "2a", 0, 0.676, 0.9925], ["N", "2a", 0, 0.3938, 0.0828], ["N", "2a", 0, 0.6898, 0.6775], ["N", "4b", 0.2078, 0.8188, 0.1046]], "relaxed_in": "r²SCAN", "starting_structure": "a calculated one from the Alexandria database"}, "values": {"host_band_gap_eV": 3.22, "stable_charges": [1, 0], "further_charges_may_be_stable": true, "transition_levels": [{"charges": "+1/0", "above_valence_band_eV": null, "below_conduction_band_eV": null}], "formation_energy_with_fermi_level_at_valence_band_top_eV": {"+1": -1.24, "0": null, "-1": 4.79}, "formation_energy_with_fermi_level_in_mid_gap_eV": 0.37, "growth_for_these_energies": {"chemical_potentials_from_elements_at_0_K_eV": {"Sn": 0.0, "In": 0.0}, "in_equilibrium_with": ["the phases into which the crystal would decompose, in its place", "elemental In", "elemental Sn", "solid InN from the Materials Project"]}, "unpaired_electrons": {"+1": 0, "0": 1}}, "ground_state": {"method": "r²SCAN", "program": "our DFT code", "energy_above_hull_meV_per_atom": 8, "magnetic_order": "none"}, "notes_on_the_results": {"notes": ["Aligned by the mean electrostatic potential, HSE06's valence-band top lies 0.65 eV below r²SCAN's, and its conduction-band bottom 0.19 eV above r²SCAN's, whose gap is 2.38 eV with the supercell's settings. Unless it is said below, a deep level stays put while those edges move, so its depth changes by that edge's shift.", "It isn't known whether the defect can turn negative.", "At a charge of +1, it has 4 N at 2.07 to 2.12 Å, where In had 4 N at 2.13 to 2.19 Å. At a charge of 0 the defect has the localised electron. 32% of its orbital is on one Sn, with 41% in all on three N nearby. The Sn's 4 bonds to N, of 2.07 to 2.12 Å, lengthen by between 0.07 and 0.14 Å.", "By these energies the crystal can't form from N₂ at 1000 K and 1 bar (−1.03 eV for N), so, of the growths that its competing phases allow, the one that needs the least of that gas is taken, whether or not it is the best. These energies put the crystal 8 meV per atom above its competing phases of other formulas, which is within the functional's error, so it is taken as level with them, which narrows the chemical potentials' range or fixes them.", "The following capture's numbers are only for information, and aren't settled, since the energy of one of its two charges isn't. At a charge of 0 the defect can capture a hole from the valence-band top, which frees 2.58 eV. The atoms then move, by 2.6 amu^½ Å in mass-weighted distance, and give 0.94 eV to phonons, so the emission peaks at 1.64 eV. Of that relaxation, 0.21 eV is the correction for the cell's size, mostly for the ions' polarisation beyond it. The motion and its forces are only those within the cell. By the forces that set off that motion, the phonons' mean energy is 65 meV, and so the Huang–Rhys factor is 14. That makes the band 0.58 eV wide at half its height in the cold, and 0.63 eV at 300 K. The two states' parabolas cross 0.72 eV up, which is the classical barrier to capture without light. Any error in HSE06's gap passes into these energies.", "At a charge of 0 the electron is loosely trapped. In our tests such ones came out up to 1.1 eV deeper than in HSE06, so that charge's energy and levels aren't settled.", "These numbers aren't settled, and are only for information. With the Fermi level at the valence-band top, the formation energy came out at 1.34 eV at a charge of 0. A localised carrier's energy is from an orbital of the distorted cell without it, and moves with its band edge from r²SCAN to HSE06. Counted from the valence-band top, the runs put the level (+1/0) at 2.58 eV.", "With the Fermi level less than 1.24 eV above the valence-band top its energy is below zero, so it would form until it had pushed the Fermi level back.", "Only the nearest neighbours are listed, so longer bonds may be left out. HSE06 often makes so wide a gap too narrow, by a few tenths of an eV or, in the widest, by over 2 eV, so levels may lie further from one edge or both than is given, and one just inside the true gap may be missed. The edges' error also passes into the formation energies of charged states, and of those with a shallow or localised carrier."], "on_the_method": {"known_error": "Twenty donors' levels were 0.15 eV from measured ones on average, but the seven deeper than 0.1 eV were 0.4 off and the worst 1.4; formation energies were 0.5 eV off for Schottky and Frenkel pairs, nearly all in halides, and a like calculation of neutral oxygen vacancies was 0.8 eV off."}}, "run_times": {"this_property": ["Our DFT code, r²SCAN single point (16 atoms, 48 k-points): 7 s on 4 vCPUs (Intel Xeon 6975P-C).", "Our DFT code, HSE06 single point with band energies (16 atoms, 54 k-points, bands at 2 k-points): 54 s on 16 vCPUs (AMD EPYC).", "Our DFT code, r²SCAN single point with band energies (16 atoms, 108 k-points, bands at 4 k-points): 18 s on 4 vCPUs (AMD EPYC).", "Our DFT code, r²SCAN DFPT Γ-point phonons, permittivity and Born charges with their ground state (16 atoms, 96 k-points, further k-points of its own for the field's response): 52 s on 16 vCPUs (AMD EPYC).", "pydefect, finite-size charge corrections, 14 runs: 2 to 3 s each on 4 vCPUs (AMD EPYC), summing to 35 s.", "Its runs, timed or not, include those on the perfect crystal, and any on an element, but not those behind its hull of competing phases."]}}